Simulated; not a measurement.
{"formula": "K3NpSn2S6", "space_group": "C2/m", "property": "relaxed structure and formation energy", "method": {"name": "r²SCAN+rVV10", "program": "dft", "known_error": "On compounds of Pa to Cm in our tests, with or without rVV10, it missed over 50 measured formation enthalpies by 0.07 to 0.08 eV per atom and 147 volumes by 2.2% on average."}, "notes": ["A learned potential took the relaxation's first steps, and DFT finished it. No distortion of lower symmetry was looked for, except any that an order of spins or orbitals brings, so the crystal may be unstable against one.", "The values with spin–orbit coupling rest on a further run, with no atom moved and the spins started along c. All the others leave it out. With Pa to Cm we haven't tested the coupling's effect on the formation energy against measurement, and it can differ much between functionals and between programs.", "The hull is built from a list of measured and predicted phases of these elements, in the same method. Most of those were relaxed by a learned potential and then loosely by DFT, which in a few left the potential's cell as it was.", "In our tests the cohesive energies of Th to Cm missed by up to 1 eV per atom.", "The states at the Fermi level are averaged over about 0.1 eV.", "A label such as K1 counts that element's sites, in the structure's order.", "The formation energy is relative to bcc K, α-Np, grey Sn and orthorhombic S₈.", "Our list of phases has no other structure of this formula, so none was compared.", "A partly filled 5f shell has several states in r²SCAN, and a calculation can end in one that is up to 0.1 eV per atom above the lowest, with another gap and another ranking of the magnetic orders.", "The moments on neptunium are the spins alone, without the orbital moment, which opposes the spin and is usually as large or larger. The real moments on neptunium, and their order, may be quite different, or they may vanish.", "Neptunium has no stable isotope, so this crystal is radioactive.", "r²SCAN+rVV10 can give a metal moments that are too large, or that the real one lacks, and can choose the wrong order."], "values": {"formation_energy_eV_per_atom": -1.257, "energy_above_hull_meV_per_atom": 33, "cohesive_energy_eV_per_atom": 4.01, "band_gap_eV": 0.0, "states_at_fermi_level_per_eV_per_atom": 0.28, "unenhanced_sommerfeld_coefficient_mJ_per_K2_per_mol_of_atoms": 0.67, "density_g_per_cm3": 4.16, "volume_Å3_per_atom": 26.11, "magnetic_order": "antiferromagnetic", "kind_of_order_is_decided_in_this_method": true, "net_moment_μB_per_formula_unit": 0.0, "formation_energy_with_spin_orbit_eV_per_atom": -1.251, "band_gap_with_spin_orbit_eV": 0.0, "states_at_fermi_level_with_spin_orbit_per_eV_per_atom": 0.28, "dimensions_of_bonding": 3, "is_polar": false, "nearest_neighbours_Å": {"Np–S": 2.7, "Sn–S": 2.82, "K–S": 3.15}, "neighbours": {"K1": "6 S (4 at 3.15 and 2 at 3.25 Å) [KS₆ octahedron, angles 78 to 102°]", "K2": "6 S (2 at 3.15, 2 at 3.19 and 2 at 3.21 Å) [KS₆ octahedron, angles 77 to 101°]", "Np": "6 S at 2.70 Å [NpS₆ octahedron, angles 86 to 94°]", "Sn": "6 S (4 at 2.82 and 2 at 2.83 Å) [SnS₆ octahedron, angles 81 to 96°]", "S1": "1 Np at 2.70 Å, 2 Sn at 2.82 Å and 3 K (2 at 3.19 and 1 at 3.25 Å)", "S2": "1 Np at 2.70 Å, 2 Sn at 2.82 and 2.83 Å and 3 K (2 at 3.15 and 1 at 3.21 Å)"}, "lowest_mixture_of_other_formulas": [{"formula": "K2NpS3", "space_group": "C2/m", "share_of_atoms": 0.5, "formation_energy_eV_per_atom": -1.769, "structure_is_from": "Alexandria"}, {"formula": "SnS", "space_group": "Pnma", "share_of_atoms": 0.25, "formation_energy_eV_per_atom": -0.522, "structure_is_from": "the Materials Project"}, {"formula": "K2SnS3", "space_group": "P-1", "share_of_atoms": 0.25, "formation_energy_eV_per_atom": -1.102, "structure_is_from": "the Materials Project"}], "energy_above_that_mixture_meV_per_atom": 33}, "structure": {"cell": {"a": 7.116, "b": 12.325, "c": 7.526, "beta": 108.33}, "sites": [["K", "2a", 0, 0, 0], ["K", "4g", 0, 0.3277, 0], ["Np", "2d", 0, 0.5, 0.5], ["Sn", "4h", 0, 0.1659, 0.5], ["S", "4i", 0.2478, 0, 0.704], ["S", "8j", 0.2277, 0.3397, 0.7026]], "relaxed_in": "r²SCAN+rVV10", "before_relaxation": {"source": "a calculated one from the Alexandria database", "space_group": "C2/m", "cell": {"a": 7.255, "b": 12.559, "c": 7.59, "beta": 108.62}, "sites": [["K", "2a", 0, 0, 0], ["K", "4g", 0, 0.3264, 0], ["Np", "2d", 0, 0.5, 0.5], ["Sn", "4h", 0, 0.1656, 0.5], ["S", "4i", 0.2608, 0, 0.7009], ["S", "8j", 0.2206, 0.3463, 0.7004]]}}, "notes_on_the_results": {"notes": ["Through its 6 S, Np shares edges with 6 Sn. Through its 6 S, Sn shares edges with 3 Np and 3 Sn. That count leaves out K.", "Its Fermi level lies about 0.5 eV below a gap of about 0.5 eV, with 2 holes between them for every 24 atoms. r²SCAN puts the filled 5f levels of neptunium too high and the empty ones too low, which can close a gap."]}, "run_times": {"relaxation_and_ground_state": ["The learned potential PET-OMat, first guess at the structure, which DFT may not use (12 atoms): 13 s on 4 vCPUs (Intel Xeon).", "r²SCAN+rVV10 single point (12 atoms, 30 k-points, spin-polarised): 64 s on 4 vCPUs (Intel Xeon).", "r²SCAN+rVV10 single point, 16 runs: from 10 s (12 atoms, 5×5×5 k-mesh, light settings) to 6.5 min (24 atoms, 144 k-points, spin-polarised) on 16 vCPUs (Intel Xeon), summing to 28 min.", "r²SCAN+rVV10 single point, 2 runs (24 atoms, 144 k-points, spin-polarised): 7.3 to 12 min each on 32 vCPUs (Intel Xeon).", "r²SCAN+rVV10 relaxation, 3 runs (spin-polarised): from 2.1 min (12 atoms, 135 k-points, 6 steps) to 12 min (24 atoms, 72 k-points, 4 steps) on 16 vCPUs (Intel Xeon), summing to 21 min.", "r²SCAN+rVV10 relaxation (24 atoms, 72 k-points, spin-polarised, 4 steps): 14 min on 32 vCPUs (Intel Xeon).", "r²SCAN+rVV10 single point with band energies (24 atoms, 144 k-points, bands at 229 k-points, spin-polarised): 5.5 min on 16 vCPUs (Intel Xeon).", "r²SCAN+rVV10 single point with density of states (24 atoms, 32 k-points, 256-point k-mesh for the density of states, spin-polarised): 2.2 min on 16 vCPUs (Intel Xeon).", "r²SCAN+rVV10+SOC single point with density of states (24 atoms, 32 k-points, 256-point k-mesh for the density of states): 11 min on 16 vCPUs (AMD EPYC).", "Together these used 36 vCPU-hours."]}}